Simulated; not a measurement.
{"property": "capture of carriers at a defect's level", "host": "anatase TiO₂", "formula": "TiO2", "space_group": "I4_1/amd", "defect": "Co on a site of Ti", "symbol": "Co_Ti", "level": "(+2/+1)", "method": "Every value is calculated by DFT, and not measured, in our plane-wave PAW DFT code. Each is under its method's name: the screened hybrid HSE06; DD-r²SCAN, which is r²SCAN with a share of 1/ε∞ = 0.166 of unscreened exact exchange; the middle-range hybrid HISS; or plain r²SCAN, whose gap is too narrow. The cell has 162 sites, on r²SCAN's lattice, with one mean-value k-point and smooth cutoffs centred on 510 eV (HSE06 and HISS) and 540 eV (DD-r²SCAN and r²SCAN). Each charge's start came from a search of many sites, shapes and spins in r²SCAN and HSE06. HSE06 relaxed those starts. To find two states that a downhill path joins, one charge's structure is then given the other charge and relaxed. Each method relaxed both states at those spins, and followed each along the line through the minima, with closed shells kept unpolarised. Lower electronic states were searched for at both minima's structures, and not at the other points. The points take a looser SCF tolerance than the default, which moved a test's energy by under 0.2 meV. Where the carrier leaves its orbital on the defect, the difference of the two curves is extended as a straight line. Levels have Kumagai and Oba's correction (Phys. Rev. B 89, 195205), and count from that method's own band edges. The ions beyond the cell are added, as a second vibration that a point charge displaces, to the relaxation energies, Huang–Rhys factors, light, barriers and cross-sections. Cross-sections follow Alkauskas, Yan and Van de Walle (Phys. Rev. B 90, 075202), on each method's anharmonic curves. All take HSE06's electron–phonon coupling with the bands within 26 meV of the edge, uncorrected for the cell's charge, and a point charge's Sommerfeld factor at HSE06's harmonic mean mass. That analysis is by our own code. There is no spin–orbit coupling, dispersion term, vibrational entropy or narrowing of the gap by vibrations.", "lab_check": {"result": "This kind missed most of the marks that were set before it was compared with measurements. Only its levels passed. The figures are HSE06's, mostly for Si, Ge and GaN, and no gate oxide or silicon nitride was checked.", "levels": "Passed in HSE06 and DD-r²SCAN, and missed in the other two. 55 of 57 were found, and missed by 0.13 eV on average (10% of the gap), and by up to 0.67. DD-r²SCAN's missed by 0.13, HISS's by 0.18 and r²SCAN's by 0.28. Differences within a host missed by 0.14 eV, which is 90% of their mean size, though those over 0.2 eV had the right sign in 93% of pairs. The only three in oxides (Ga₂O₃ and ZnO) were all about 0.4 eV too shallow (34 to 71% of their depth). HSE06's gaps of GaN and AlN are 8% too narrow, and the other hybrids' 5 to 16% too wide. Oxides' gaps may be further off.", "relaxation_energies": "Missed. 20 were too large by 0.17 eV on average (53% of the measured mean), as an offset and not a factor, and the other hybrids' were larger still. In GaN about 0.07 eV of that comes from how the measured ones are defined. Changes within a host were good to 28%, and those over 0.1 eV had the right sign in 96% of pairs. Ten phonon energies were 37% too low, largely as they leave out the ions beyond the cell.", "light": "Missed. All 16 energies were too low, by 0.45 eV on average (17%; DD-r²SCAN's missed by 12% and HISS's by 11%) and by up to 1.3 in ZnO, though changes over 0.2 eV within a host all had the right sign. Ten widths in GaN were within 11% on average, but their order was unreliable.", "cross_sections": "Missed badly. 30 of 44 got a value. The 16 that release under three times their relaxation energy were off by a median factor of 10, and by up to 10⁵. The other 14 were off by a median factor of about 6,000, and by up to 10¹⁰ or more, nearly all too low, as were all 7 at attractive centres.", "barriers": "Missed. The cross-sections' own had a value for only 11, which missed by 0.02 eV on average, or as much as their size. Of the 16 classical barriers on the curves, 8 were under 0.1 eV, and the rest were 0.12 to 2.3 eV. So a high barrier or a small cross-section here doesn't show that the real capture is slow."}, "known_error": "A random sample, of 69 levels of 25 defects, was repeated in HSE06 in a cell about twice as large, at one k-point. In gaps over 2 eV the levels moved by 0.3% of the gap on average, the relaxation energies by 1.5% of their mean and the barriers by 5% of theirs. In narrower gaps those were 1.3%, 7% and 27%, the last mostly in a few cases. Cross-sections typically moved under twofold, but at worst by over 10⁵ (in Ge). By the later, fuller set of those repeats, about one in nine distances between the minima, and one in seven Huang–Rhys factors, moved by 10% or more. Searching 26 crossings in all coordinates changed their barriers by about 20% of their mean, and lowered 5 by over 0.1 eV. In a small cell, VASP's HSE06 repeated 172 sums of the two relaxation energies to 0.3% of their mean in the wider gaps, and to 0.5% in the narrower. In one more it ended in another electronic state, and was 55% higher. A barrier that rests on an extended curve is rough. Searching 47 defects again, with three times the random moves, found a state that was over 0.1 eV lower at 5 of their 154 stable charges (3%), all in oxides.", "definitions": "Q is the mass-weighted distance along the straight line from the higher charge's minimum (x = 0) to the lower's (x = 1). A charge's relaxation energy is its energy at the other's structure above its own minimum. Its phonon energy is from the cell's curvature along Q about that minimum, and its Huang–Rhys factor counts the phonons in its relaxation. A barrier on the curves is the least classical energy at which the two states meet, with the carrier at its band's edge. Tunnelling or a crossing off the line can make a real activation energy far lower, and a repulsive centre's field adds to it. Marcus's is (released − λ)²/4λ, for the mean relaxation energy λ, where the two are within twofold. A capture is inverted if it releases more than the final charge's relaxation energy. Light's energies are vertical ones, between the level and that band's edge. They're given where they lie in the gap and both charges keep the carrier on the defect, and don't show that it glows. A width is at half height, for a Gaussian. It takes one vibration along the line for all those in the cell, and so is narrower than they would give wherever soft and stiff ones both take part. A cross-section is for direct capture by many phonons alone, into one final structure, and is the coefficient over √(3kT/m), with the density-of-states mass. It leaves out capture through excited or hydrogen-like states, other vibrations, Auger capture and light, so a real one can be far larger. The carrier is taken to be in its band, though many oxides trap holes by themselves. A host's atom between the sites, with an empty site beside it, has sometimes just swung aside by about 1 Å, with its bonds whole. A small v is a vacancy.", "notes_with_values_in_HSE06_unless_they_name_another_method": ["In this host HSE06 traps a hole with no defect, about 0.51 eV from its band's edge. So a defect binds one only by as much as its level is deeper than that.", "Some of these results are doubtful; see the notes after them."], "band_gap_eV": {"HSE06": 3.68, "DD-r²SCAN": 3.97, "HISS": 4.47, "r²SCAN": 2.52}, "level_above_valence_band_eV": {"HSE06": 0.6, "DD-r²SCAN": 0.78, "HISS": 1.09, "r²SCAN": 0.08}, "distance_between_the_minima_u½Å": {"HSE06": 2.3, "DD-r²SCAN": 2.29, "HISS": 2.41, "r²SCAN": 1.64}, "longest_move_of_an_atom_Å": {"HSE06": 0.19, "DD-r²SCAN": 0.18, "HISS": 0.2, "r²SCAN": 0.11}, "part_of_each_relaxation_energy_from_ions_beyond_the_cell_eV": 0.24, "states": [{"charge": 2, "net_spin_μB": 3, "structure_in_HSE06": "One Co lies on a 6-fold site of Ti, with 6 O at 1.74 to 1.94 Å.", "relaxation_is_a_rough_one_from_an_extended_curve_in": "HSE06, DD-r²SCAN and r²SCAN", "relaxation_energy_eV": {"HSE06": 0.97, "DD-r²SCAN": 0.98, "HISS": 1.25, "r²SCAN": 0.59}, "phonon_energy_meV": {"HSE06": 35, "DD-r²SCAN": 35, "HISS": 38, "r²SCAN": 33}, "Huang_Rhys_factor": {"HSE06": 23.0, "DD-r²SCAN": 23.0, "HISS": 29.0, "r²SCAN": 13.0}}, {"charge": 1, "net_spin_μB": 2, "structure_in_HSE06": "One Co lies on a 6-fold site of Ti, with 6 O at 1.77 to 1.94 Å.", "relaxation_energy_eV": {"HSE06": 1.06, "DD-r²SCAN": 1.07, "HISS": 1.25, "r²SCAN": 0.71}, "phonon_energy_meV": {"HSE06": 39, "DD-r²SCAN": 39, "HISS": 41, "r²SCAN": 39}, "Huang_Rhys_factor": {"HSE06": 24.0, "DD-r²SCAN": 24.0, "HISS": 27.0, "r²SCAN": 14.0}}], "electron_capture": {"reaction": "Co_Ti(+2) + e⁻ → Co_Ti(+1)", "centre": "attractive", "energy_released_eV": {"HSE06": 3.08, "DD-r²SCAN": 3.19, "HISS": 3.38, "r²SCAN": 2.44}, "barrier_rests_on_an_extended_curve_in": "HSE06, DD-r²SCAN, HISS and r²SCAN", "Marcus's_barrier_eV": {"HSE06": 1.05, "DD-r²SCAN": 1.14, "HISS": 0.9, "r²SCAN": 1.24}, "emitted_light_eV": {"HSE06": 2.02, "DD-r²SCAN": 2.12, "HISS": 2.13, "r²SCAN": 1.73}, "its_width_at_0_K_eV": {"HSE06": 0.53, "DD-r²SCAN": 0.53, "HISS": 0.57, "r²SCAN": 0.49}, "doubts_on_the_cross_section": "An attractive centre often captures much faster through its hydrogen-like states.", "direct_multiphonon_cross_section_at_300_K_cm²": {"HSE06": "under 1e-24", "DD-r²SCAN": "under 1e-24", "HISS": "under 1e-24", "r²SCAN": 6.7e-24}, "in_HSE06": {"coupling_eV_per_u½Å": 0.0047, "coupling_taken_at": "Co_Ti(+2)", "Sommerfeld_factor_at_300_K": 5.4}}, "hole_capture": {"reaction": "Co_Ti(+1) + h⁺ → Co_Ti(+2)", "centre": "repulsive", "energy_released_eV": {"HSE06": 0.6, "DD-r²SCAN": 0.78, "HISS": 1.09, "r²SCAN": 0.08}, "barrier_rests_on_an_extended_curve_in": "HSE06, DD-r²SCAN and r²SCAN", "barrier_on_the_curves_eV": {"HSE06": 0.04, "DD-r²SCAN": 0.01, "HISS": 0.01}, "Marcus's_barrier_eV": {"HSE06": 0.04, "DD-r²SCAN": 0.01, "HISS": 0.01, "r²SCAN": 0.12}, "absorbed_light_that_frees_the_carrier_eV": {"HSE06": 1.66, "DD-r²SCAN": 1.85, "HISS": 2.34, "r²SCAN": 0.79}, "direct_multiphonon_cross_section_at_300_K_cm²": {"HSE06": 3.5e-16, "DD-r²SCAN": 9.4e-16, "HISS": 1.1e-15, "r²SCAN": 1.2e-17}, "its_range_among_the_hybrids_in_decades": 0.5, "in_HSE06": {"coupling_eV_per_u½Å": 0.025, "coupling_taken_at": "Co_Ti(+2)", "Sommerfeld_factor_at_300_K": 0.14, "coefficient_at_300_K_cm³_per_s": 3.4e-09, "cross_section_cm²": {"150 K": 2e-16, "450 K": 4.5e-16}, "its_activation_energy_near_300_K_eV": 0.02}}, "agreement_between_methods": {"the_level_lies": {"in the gap's lower half": "HSE06, DD-r²SCAN, HISS and r²SCAN"}, "the_lower_barrier_on_the_curves_is": {"the hole's": "HSE06, DD-r²SCAN, HISS and r²SCAN"}, "the_electron's_capture_is": {"inverted": "HSE06, DD-r²SCAN, HISS and r²SCAN"}, "the_hole's_capture_is": {"not inverted": "HSE06, DD-r²SCAN, HISS and r²SCAN"}, "range_of_λ_among_the_hybrids_as_percent_of_its_mean": 22}, "atoms_in_HSE06": {"orbital_that_takes_the_carrier": "By Löwdin's projections at x = 0.5 and one k-point, which can make like atoms differ, it has 66% on O6 (mostly p) and 7% on Co1 (mostly d), and 2% on the half of the atoms that is furthest from the defect.", "bonds_and_near_distances_that_change_most_Å_from_+2_to_+1": ["O6–Ti1 2.150 → 1.955", "Ti2–O6 2.085 → 1.919", "Ti1–O11 1.807 → 1.935", "O12–Ti2 1.829 → 1.917", "Ti3–O11 2.032 → 1.958", "Ti4–O12 1.994 → 1.934"], "columns": "atom | place at x = 0, in Å from the defect's middle | move to x = 1, in Å | moments at x = 0 and 1, in μB | Bader charges likewise", "nearest_atoms": ["Co1 | 0.00 0.00 0.00 | -0.01 0.00 -0.01 | 0.96 0.97 | 1.77 1.79", "O1 | 0.06 0.00 -1.74 | -0.01 0.00 -0.04 | 0.14 0.11 | -0.99 -1.04", "O2 | -1.80 0.00 0.19 | 0.01 0.00 -0.03 | 0.88 0.86 | -0.64 -0.65", "O3 | 1.80 0.00 0.48 | -0.02 0.00 -0.04 | 0.02 0.01 | -1.11 -1.12", "O4 | -0.04 -1.88 -0.30 | 0.00 0.00 -0.01 | -0.01 -0.01 | -1.12 -1.12", "O5 | -0.05 1.88 -0.30 | 0.00 0.00 -0.01 | -0.01 -0.01 | -1.12 -1.12", "O6 | -0.12 0.00 1.93 | 0.01 0.00 0.00 | 0.79 -0.01 | -0.72 -1.14", "Ti1 | 1.97 0.00 2.44 | -0.18 0.00 -0.03 | 0.00 0.00 | 2.43 2.46", "Ti2 | -2.09 0.01 2.61 | 0.17 -0.01 -0.05 | -0.01 0.01 | 2.40 2.42", "Ti3 | 3.74 -0.01 0.01 | -0.03 0.00 0.05 | 0.00 0.00 | 2.45 2.45", "O7 | 1.77 -1.87 2.86 | 0.04 -0.01 0.01 | 0.03 0.00 | -1.22 -1.22", "O8 | 1.77 1.87 2.86 | 0.04 0.01 0.01 | 0.03 0.00 | -1.22 -1.22", "O9 | -1.86 -1.87 2.85 | -0.07 -0.03 0.03 | 0.04 0.00 | -1.22 -1.23", "O10 | -1.86 1.88 2.85 | -0.07 0.03 0.03 | 0.04 0.00 | -1.22 -1.23", "Ti4 | -4.02 0.00 -0.02 | 0.03 0.00 0.04 | 0.00 0.00 | 2.43 2.42", "O11 | 3.73 0.00 2.04 | -0.05 0.00 -0.03 | -0.01 0.00 | -1.20 -1.22", "O12 | -3.80 0.01 1.96 | 0.07 0.00 -0.03 | 0.00 0.00 | -1.22 -1.23", "O13 | -2.04 0.00 4.45 | 0.12 0.00 -0.03 | 0.00 0.00 | -1.19 -1.20"]}, "curves_in_HSE06": {"columns": "x | Q in u½Å | the cell's energy in eV above its own minimum, of Co_Ti(+2) | of Co_Ti(+1). Brackets mark a point that the curve leaves out, as one charge's electrons are changing their state there or before it, and a dash one that wasn't obtained.", "points": ["-1.74 | -4.00 | 2.619 | –", "-1.30 | -2.99 | 1.414 | –", "-0.86 | -1.99 | 0.610 | (2.042)", "-0.43 | -0.99 | 0.146 | 1.595", "0.00 | 0.00 | 0.000 | 0.817", "0.25 | 0.58 | 0.048 | 0.474", "0.50 | 1.15 | 0.189 | 0.219", "0.75 | 1.73 | 0.412 | 0.057", "1.00 | 2.30 | (0.677) | 0.000", "1.40 | 3.22 | (0.862) | 0.161", "1.76 | 4.04 | – | 0.628", "2.10 | 4.84 | – | 1.430", "2.44 | 5.62 | – | 2.635"]}, "host_crystal": {"primitive_cell_Å": ["-3.7775 0.0000 0.0000", "0.0000 -3.7775 0.0000", "1.8888 1.8888 4.7904"], "supercell_matrix": [[2, -1, 2], [1, -2, -2], [4, 1, 1]], "nearest_image_Å": 12.8, "means_over_directions_in_r²SCAN": {"optical_permittivity": 6.02, "static_permittivity": 47.8, "mean_longitudinal_optical_phonon_meV": 100}, "masses_of_one_band_and_valley_in_HSE06": {"electron": {"density_of_states": 0.86, "harmonic_mean": 0.61}, "hole": {"density_of_states": 1.5, "harmonic_mean": 1.4}}}, "notes_on_the_results": {"notes_with_values_in_HSE06_unless_they_name_another_method": ["This Co_Ti(+2) lies 0.15 eV above the lowest that was found at that charge, and so is metastable. The level between the two charges' lowest states is at 0.74 eV from the valence band's edge.", "The search for starts, in HSE06 or r²SCAN, met a state well under its own lowest Co_Ti(+2), at this charge or another, in which the host had rearranged further or another defect had formed. That state wasn't taken as a start.", "The search for starts, in HSE06 or r²SCAN, met a state well under its own lowest Co_Ti(+1), at this charge or another, in which the host had rearranged further or another defect had formed. That state wasn't taken as a start.", "In HISS Co_Ti(+1) changes its electronic state on the way to the conduction band, probably as its remaining hole hops to the carrier's atom. Its curve is extended from before that change.", "With no defect, this host traps two holes in HSE06 as an O–O bond, and this level is little deeper than that, if at all. "]}, "run_times": ["HSE06 relaxation and search for lower electronic states in our DFT code, 4 runs (162 atoms): 46 to 71 s each on one H100.", "HSE06 in our DFT code: both charges' relaxations, the points of both curves, and the searches for lower electronic states (162 atoms): 432 s on one H100.", "HSE06 relaxation of the perfect supercell, and band edges in the primitive cell, in our DFT code (162 atoms): 15 s on one H100.", "HSE06 electron–phonon couplings with the band edges in our DFT code (162 atoms): 138 s on one H100.", "DD-r²SCAN in our DFT code: both charges' relaxations, the points of both curves, and the searches for lower electronic states (162 atoms): 630 s on one H100.", "DD-r²SCAN relaxation of the perfect supercell, and band edges in the primitive cell, in our DFT code (162 atoms): 18 s on one H100.", "HISS in our DFT code: both charges' relaxations, the points of both curves, and the searches for lower electronic states (162 atoms): 471 s on one H100.", "HISS relaxation of the perfect supercell, and band edges in the primitive cell, in our DFT code (162 atoms): 43 s on one H100.", "r²SCAN in our DFT code: both charges' relaxations, the points of both curves, and the searches for lower electronic states (162 atoms): 1,377 s on 32 vCPUs (AMD EPYC 9755).", "r²SCAN relaxation of the perfect supercell, and band edges in the primitive cell, in our DFT code (162 atoms): 27 s on 32 vCPUs (AMD EPYC 9755)."]}